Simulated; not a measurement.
{"material": "amorphous Sc₀.₇Ga₀.₃O₁.₅ on Si", "family": "amorphous insulators on silicon, germanium and other cubic channels", "design": {"channel": "Si", "host": "Sc", "guest": "Ga", "share": 0.3, "nitrogen": 0}, "what": "one periodic stack of amorphous Sc₀.₇Ga₀.₃O₁.₅ and Si(001), with two interfaces", "formula": "Ga15Sc35O91Si88", "method": "A stack is periodic, with two abrupt interfaces on Si(001), and has no native oxide, interlayer, hydrogen or fixed charge. The insulator has just enough extra anions to take the electrons of the faces' cut bonds. The insulator was melted and quenched between the faces by the learned potential PET-MAD, with every mass set to 25 u, under restraints that keep the channel whole, its back bonds free of anions, the anions apart and the film unpolarised. Then r²SCAN relaxed it for up to about eight steps at one k-point, with the channel's inner planes held, and lined up the two sides by the potentials at their atoms. The insulator's edges are medians over 6 cells of the glass alone, which PET-MAD quenched and r²SCAN relaxed. They are from PBE0 with 1/ε∞ of exact exchange, in one snapshot of PET-MAD's zero-point and 300 K vibrations. The channel's edges are HSE06's at r²SCAN's lattice, with the valence edge raised as spin–orbit coupling raises r²SCAN's. The code is our DFT code, but for the channel's lattice and spin–orbit shift and the glass's ε∞, which are VASP's.", "check_against_measurements": {"summary": "This method failed its check, against internal photoemission from one group on 12 channels and photoemission from seven groups on silicon. Between channels, a change in the insulator's conduction edge over the channel's valence edge was 0.68 eV off (root mean square), where 0.5 was allowed and predicting no change gives 0.70. A change of insulator was 0.69 eV off for electrons, against 0.64, and 0.87 for holes, against 0.92. Without silica, both were about twice as far off as predicting no change. Against internal photoemission, the conduction edges of insulators other than silica lay 0.5 eV too low on silicon, on average, and 0.5 eV too high on germanium. Barriers for holes were 0.7 eV too high on average, and Al₂O₃'s and HfO₂'s on silicon 0.9 to 2.3 eV too high. Nine of the alloy channels weren't compared, SiGe among them. The channel's gap, which the barrier for electrons subtracts, is unchecked, as are the density, the permittivity and the bonds.", "properties": {}}, "caveats": ["The potential feels no long-range field, and it sets where the ions near the interface end up, and so the interface's dipole. Melting eight pairs again in r²SCAN moved their mean barriers by up to 0.7 eV, and the standard errors leave that out.", "A stack has a gap if r²SCAN gives it over 0.3 eV at its one k-point. The others are averaged in, and the mean is unsound if they are the majority.", "By our own rule, a cell is partly crystallised if its cations' strongest Bragg peak is over half a perfect crystal's. Glassy ones have 0.15 to 0.4 of it, and some lie between.", "The hybrid's gaps of these glasses can miss those of real films by about 2 eV either way. Silica's is 9.9 eV against a measured 8.9 (Afanas'ev and Stesmans, 2000)."], "against_photoemission": "This very pair wasn't compared. In the check's Sc₂O₃ on Si, the insulator's conduction edge over the channel's valence edge is 0.33 eV below one group's measured value, and the barrier for holes is 0.51 eV above what follows from that group's gap of the insulator. This design may miss by another amount.", "this_stack": {"electron_barrier_ev": 0.892, "hole_barrier_ev": 3.701, "r2scan_gap_at_one_k_point_ev": 1.288}, "mean_of_all_stacks": {"electron_barrier_ev": 1.054, "hole_barrier_ev": 3.539, "percent_with_a_gap": 80.0}, "partly_crystallised": false, "strongest_bragg_peak_of_the_cations": 0.214, "mean_atom_of_the_channel_faces": {"bonds_to_insulator_anions": 2.0, "bonds_to_insulator_cations": 0.0, "bonds_along_the_face": 0.0, "share_with_under_four_bonds": 0.0}, "largest_force_left_ev_angstrom": 0.084, "quench_ps": 14.4, "structure_from_learned_potential": {"lattice_angstrom": [[10.88, 0.0, 0.0], [0.0, 10.88, 0.0], [0.0, 0.0, 31.019]], "sites_fractional": [["Si", 0.9743, 0.9779, 0.4445], ["Si", 0.281, 0.2529, 0.4435], ["Si", 0.9833, 0.4784, 0.4397], ["Si", 0.2716, 0.7663, 0.4472], ["Si", 0.4908, 0.9691, 0.4398], ["Si", 0.7712, 0.2748, 0.4354], ["Si", 0.4721, 0.4773, 0.4356], ["Si", 0.7823, 0.7603, 0.4348], ["Si", 0.13, 0.364, 0.3997], ["Si", 0.3804, 0.1141, 0.3965], ["Si", 0.1288, 0.8767, 0.4013], ["Si", 0.366, 0.6267, 0.3963], ["Si", 0.6252, 0.3789, 0.3935], ["Si", 0.8746, 0.1197, 0.3966], ["Si", 0.6298, 0.866, 0.3948], ["Si", 0.8877, 0.6204, 0.3922], ["Si", 0.0021, 0.2464, 0.3528], ["Si", 0.2474, 0.9984, 0.3527], ["Si", 0.0089, 0.7545, 0.3518], ["Si", 0.2447, 0.4968, 0.3525], ["Si", 0.5006, 0.2468, 0.3516], ["Si", 0.7484, 0.9996, 0.3513], ["Si", 0.498, 0.7455, 0.3516], ["Si", 0.7505, 0.5031, 0.3501], ["Si", 0.125, 0.125, 0.3069], ["Si", 0.375, 0.375, 0.3069], ["Si", 0.125, 0.625, 0.3069], ["Si", 0.375, 0.875, 0.3069], ["Si", 0.625, 0.125, 0.3069], ["Si", 0.875, 0.375, 0.3069], ["Si", 0.625, 0.625, 0.3069], ["Si", 0.875, 0.875, 0.3069], ["Si", 0.0, 0.0, 0.2631], ["Si", 0.25, 0.25, 0.2631], ["Si", 0.0, 0.5, 0.2631], ["Si", 0.25, 0.75, 0.2631], ["Si", 0.5, 0.0, 0.2631], ["Si", 0.75, 0.25, 0.2631], ["Si", 0.5, 0.5, 0.2631], ["Si", 0.75, 0.75, 0.2631], ["Si", 0.125, 0.375, 0.2192], ["Si", 0.375, 0.125, 0.2192], ["Si", 0.125, 0.875, 0.2192], ["Si", 0.375, 0.625, 0.2192], ["Si", 0.625, 0.375, 0.2192], ["Si", 0.875, 0.125, 0.2192], ["Si", 0.625, 0.875, 0.2192], ["Si", 0.875, 0.625, 0.2192], ["Si", 0.0, 0.25, 0.1754], ["Si", 0.25, 0.0, 0.1754], ["Si", 0.0, 0.75, 0.1754], ["Si", 0.25, 0.5, 0.1754], ["Si", 0.5, 0.25, 0.1754], ["Si", 0.75, 0.0, 0.1754], ["Si", 0.5, 0.75, 0.1754], ["Si", 0.75, 0.5, 0.1754], ["Si", 0.125, 0.125, 0.1315], ["Si", 0.375, 0.375, 0.1315], ["Si", 0.125, 0.625, 0.1315], ["Si", 0.375, 0.875, 0.1315], ["Si", 0.625, 0.125, 0.1315], ["Si", 0.875, 0.375, 0.1315], ["Si", 0.625, 0.625, 0.1315], ["Si", 0.875, 0.875, 0.1315], ["Si", 0.9984, 0.0036, 0.085], ["Si", 0.247, 0.2539, 0.0865], ["Si", 0.9977, 0.505, 0.088], ["Si", 0.2512, 0.7474, 0.0857], ["Si", 0.503, 0.999, 0.0867], ["Si", 0.7526, 0.2472, 0.0884], ["Si", 0.4964, 0.5033, 0.0852], ["Si", 0.7479, 0.7539, 0.0855], ["Si", 0.1182, 0.3805, 0.0431], ["Si", 0.3826, 0.1343, 0.0448], ["Si", 0.1286, 0.8781, 0.0422], ["Si", 0.3673, 0.6209, 0.0364], ["Si", 0.6332, 0.3774, 0.0463], ["Si", 0.8705, 0.1287, 0.0393], ["Si", 0.6246, 0.8758, 0.0382], ["Si", 0.882, 0.6369, 0.0428], ["Si", 0.9756, 0.2802, 0.9972], ["Si", 0.2835, 0.9836, 0.0039], ["Si", 0.016, 0.7499, 0.9946], ["Si", 0.2035, 0.5209, 0.9922], ["Si", 0.5205, 0.2492, 0.9999], ["Si", 0.7196, 0.0327, 0.9937], ["Si", 0.4793, 0.7652, 0.9934], ["Si", 0.7737, 0.4891, 0.0037], ["O", 0.4359, 0.5075, 0.7941], ["Ga", 0.0774, 0.7336, 0.8051], ["O", 0.5892, 0.3283, 0.7442], ["O", 0.3785, 0.2529, 0.8216], ["Ga", 0.9818, 0.0407, 0.5458], ["O", 0.9682, 0.8134, 0.9511], ["Sc", 0.0329, 0.1941, 0.7365], ["O", 0.538, 0.3222, 0.6525], ["O", 0.5252, 0.9204, 0.8866], ["Sc", 0.0945, 0.625, 0.5332], ["O", 0.8741, 0.3873, 0.9855], ["Sc", 0.5559, 0.7057, 0.6086], ["O", 0.1404, 0.4733, 0.5725], ["O", 0.6425, 0.091, 0.7322], ["O", 0.874, 0.8654, 0.4579], ["O", 0.7115, 0.2316, 0.48], ["Ga", 0.3025, 0.1173, 0.5404], ["O", 0.1376, 0.5444, 0.6677], ["O", 0.9998, 0.0302, 0.8815], ["Sc", 0.0613, 0.3945, 0.8017], ["O", 0.6813, 0.8031, 0.7955], ["Sc", 0.2533, 0.4001, 0.6945], ["Sc", 0.0788, 0.4021, 0.9], ["O", 0.0754, 0.9446, 0.5867], ["O", 0.2615, 0.9892, 0.7874], ["Ga", 0.8422, 0.645, 0.8665], ["Ga", 0.2401, 0.869, 0.5901], ["Sc", 0.9276, 0.9485, 0.7081], ["O", 0.0999, 0.372, 0.7336], ["Sc", 0.7515, 0.2215, 0.756], ["O", 0.9213, 0.5106, 0.8848], ["O", 0.3903, 0.8893, 0.98], ["Sc", 0.839, 0.88, 0.7958], ["Sc", 0.3879, 0.3041, 0.8897], ["O", 0.656, 0.5672, 0.6487], ["Sc", 0.5766, 0.467, 0.6968], ["O", 0.0199, 0.8341, 0.7575], ["Sc", 0.7875, 0.7794, 0.5373], ["O", 0.9277, 0.6861, 0.565], ["O", 0.4024, 0.5314, 0.7008], ["O", 0.1042, 0.1972, 0.7984], ["Ga", 0.2526, 0.1315, 0.823], ["O", 0.8756, 0.3762, 0.4474], ["O", 0.6511, 0.397, 0.8894], ["O", 0.4983, 0.1558, 0.8938], ["O", 0.5133, 0.778, 0.6738], ["Sc", 0.2385, 0.94, 0.7275], ["O", 0.4098, 0.4837, 0.8899], ["O", 0.3935, 0.8603, 0.4608], ["Sc", 0.4614, 0.9097, 0.5335], ["Sc", 0.4977, 0.1677, 0.7051], ["Ga", 0.456, 0.4179, 0.6077], ["O", 0.2388, 0.7561, 0.7126], ["O", 0.3547, 0.2783, 0.7284], ["O", 0.2865, 0.0133, 0.8694], ["O", 0.6972, 0.5486, 0.9655], ["O", 0.7533, 0.7596, 0.6188], ["Sc", 0.7453, 0.7085, 0.6866], ["Ga", 0.6096, 0.6177, 0.5115], ["O", 0.0941, 0.2738, 0.6533], ["Sc", 0.3284, 0.5744, 0.843], ["O", 0.1188, 0.6436, 0.9847], ["Sc", 0.5801, 0.9174, 0.7509], ["O", 0.5884, 0.7703, 0.5407], ["O", 0.2799, 0.9476, 0.5376], ["O", 0.3823, 0.3629, 0.448], ["O", 0.6859, 0.5624, 0.5592], ["Ga", 0.1523, 0.3209, 0.5979], ["O", 0.6068, 0.1318, 0.9836], ["O", 0.2961, 0.3919, 0.6292], ["O", 0.4578, 0.7676, 0.7635], ["O", 0.8751, 0.2563, 0.7003], ["O", 0.0311, 0.2429, 0.9502], ["O", 0.7368, 0.6905, 0.4793], ["Sc", 0.9711, 0.4102, 0.6787], ["O", 0.6675, 0.5943, 0.7363], ["O", 0.1005, 0.0509, 0.7043], ["O", 0.4783, 0.7063, 0.8497], ["O", 0.8746, 0.3747, 0.7795], ["O", 0.4161, 0.5807, 0.6024], ["O", 0.8462, 0.9389, 0.555], ["O", 0.0197, 0.0398, 0.4891], ["Sc", 0.6085, 0.185, 0.5262], ["O", 0.7901, 0.9864, 0.8466], ["Ga", 0.2355, 0.5652, 0.615], ["O", 0.8907, 0.5765, 0.6993], ["O", 0.2459, 0.0516, 0.9587], ["Sc", 0.0637, 0.6794, 0.7096], ["O", 0.9634, 0.2981, 0.857], ["O", 0.897, 0.0745, 0.7659], ["O", 0.5104, 0.7014, 0.9463], ["O", 0.9141, 0.0292, 0.6468], ["O", 0.228, 0.173, 0.5886], ["O", 0.9855, 0.1805, 0.5799], ["O", 0.43, 0.849, 0.5979], ["Ga", 0.3991, 0.6986, 0.7132], ["Sc", 0.8516, 0.207, 0.6229], ["Sc", 0.9221, 0.1314, 0.8337], ["O", 0.167, 0.4731, 0.8452], ["O", 0.0248, 0.5907, 0.7749], ["Sc", 0.5578, 0.4821, 0.9318], ["O", 0.5487, 0.0209, 0.4852], ["O", 0.5157, 0.9964, 0.8047], ["O", 0.5143, 0.0765, 0.6479], ["O", 0.2608, 0.1978, 0.4915], ["Sc", 0.3753, 0.8791, 0.8262], ["O", 0.1886, 0.7092, 0.5877], ["O", 0.7049, 0.1754, 0.5845], ["Ga", 0.5465, 0.189, 0.6074], ["O", 0.7359, 0.2111, 0.8234], ["O", 0.5029, 0.5331, 0.4828], ["O", 0.2338, 0.738, 0.8253], ["O", 0.7668, 0.8637, 0.7226], ["Sc", 0.1107, 0.0802, 0.6351], ["O", 0.4698, 0.0873, 0.558], ["O", 0.5054, 0.3147, 0.5652], ["Sc", 0.6162, 0.0712, 0.8509], ["Sc", 0.8058, 0.5611, 0.6039], ["Sc", 0.4068, 0.0199, 0.9185], ["Sc", 0.7904, 0.3858, 0.8522], ["Sc", 0.124, 0.1151, 0.916], ["O", 0.2556, 0.952, 0.6444], ["O", 0.4683, 0.3289, 0.9591], ["O", 0.4153, 0.9871, 0.7137], ["Sc", 0.9222, 0.8578, 0.613], ["O", 0.9707, 0.7964, 0.6714], ["O", 0.0195, 0.5371, 0.4851], ["O", 0.2013, 0.4548, 0.946], ["O", 0.9387, 0.7683, 0.8394], ["O", 0.7485, 0.5646, 0.822], ["Sc", 0.8716, 0.9044, 0.9054], ["O", 0.8739, 0.3987, 0.6236], ["O", 0.7689, 0.9923, 0.947], ["O", 0.2107, 0.7118, 0.4901], ["Ga", 0.5761, 0.7638, 0.8953], ["Sc", 0.5801, 0.6488, 0.7963], ["Ga", 0.4381, 0.3462, 0.7769], ["O", 0.7438, 0.753, 0.8954], ["Sc", 0.8394, 0.5446, 0.7642], ["Ga", 0.4291, 0.9299, 0.6535], ["O", 0.2112, 0.2477, 0.8863]]}, "structure_after_r2scan": {"lattice_angstrom": [[10.88, 0.0, 0.0], [0.0, 10.88, 0.0], [0.0, 0.0, 31.019]], "sites_fractional": [["Si", 0.9705, 0.9758, 0.4443], ["Si", 0.2825, 0.2543, 0.4438], ["Si", 0.9824, 0.4776, 0.4395], ["Si", 0.2701, 0.7667, 0.4474], ["Si", 0.4883, 0.97, 0.4395], ["Si", 0.7699, 0.2766, 0.4361], ["Si", 0.4724, 0.4781, 0.4367], ["Si", 0.7789, 0.7538, 0.4327], ["Si", 0.1306, 0.3639, 0.4006], ["Si", 0.3796, 0.1155, 0.3966], ["Si", 0.1271, 0.8761, 0.4019], ["Si", 0.365, 0.6256, 0.3971], ["Si", 0.6249, 0.3803, 0.3942], ["Si", 0.8715, 0.1195, 0.3975], ["Si", 0.6277, 0.866, 0.3949], ["Si", 0.8894, 0.6183, 0.3913], ["Si", 0.0019, 0.2459, 0.3533], ["Si", 0.2468, 0.9985, 0.3527], ["Si", 0.009, 0.7547, 0.3514], ["Si", 0.2445, 0.4961, 0.3527], ["Si", 0.5011, 0.2478, 0.3516], ["Si", 0.748, 0.9992, 0.3512], ["Si", 0.4963, 0.7442, 0.3515], ["Si", 0.7498, 0.5023, 0.3498], ["Si", 0.125, 0.125, 0.3069], ["Si", 0.375, 0.375, 0.3069], ["Si", 0.125, 0.625, 0.3069], ["Si", 0.375, 0.875, 0.3069], ["Si", 0.625, 0.125, 0.3069], ["Si", 0.875, 0.375, 0.3069], ["Si", 0.625, 0.625, 0.3069], ["Si", 0.875, 0.875, 0.3069], ["Si", 0.0, 0.0, 0.2631], ["Si", 0.25, 0.25, 0.2631], ["Si", 0.0, 0.5, 0.2631], ["Si", 0.25, 0.75, 0.2631], ["Si", 0.5, 0.0, 0.2631], ["Si", 0.75, 0.25, 0.2631], ["Si", 0.5, 0.5, 0.2631], ["Si", 0.75, 0.75, 0.2631], ["Si", 0.125, 0.375, 0.2192], ["Si", 0.375, 0.125, 0.2192], ["Si", 0.125, 0.875, 0.2192], ["Si", 0.375, 0.625, 0.2192], ["Si", 0.625, 0.375, 0.2192], ["Si", 0.875, 0.125, 0.2192], ["Si", 0.625, 0.875, 0.2192], ["Si", 0.875, 0.625, 0.2192], ["Si", 0.0, 0.25, 0.1754], ["Si", 0.25, 0.0, 0.1754], ["Si", 0.0, 0.75, 0.1754], ["Si", 0.25, 0.5, 0.1754], ["Si", 0.5, 0.25, 0.1754], ["Si", 0.75, 0.0, 0.1754], ["Si", 0.5, 0.75, 0.1754], ["Si", 0.75, 0.5, 0.1754], ["Si", 0.125, 0.125, 0.1315], ["Si", 0.375, 0.375, 0.1315], ["Si", 0.125, 0.625, 0.1315], ["Si", 0.375, 0.875, 0.1315], ["Si", 0.625, 0.125, 0.1315], ["Si", 0.875, 0.375, 0.1315], ["Si", 0.625, 0.625, 0.1315], ["Si", 0.875, 0.875, 0.1315], ["Si", 0.9981, 0.0034, 0.0854], ["Si", 0.247, 0.2532, 0.0869], ["Si", 0.9975, 0.5048, 0.0881], ["Si", 0.2504, 0.747, 0.0859], ["Si", 0.5025, 0.9989, 0.0867], ["Si", 0.7518, 0.2477, 0.0885], ["Si", 0.4959, 0.5029, 0.0856], ["Si", 0.7475, 0.754, 0.0858], ["Si", 0.1183, 0.3788, 0.0435], ["Si", 0.3802, 0.1328, 0.0446], ["Si", 0.1257, 0.8762, 0.0426], ["Si", 0.3655, 0.6185, 0.0367], ["Si", 0.6304, 0.3765, 0.0464], ["Si", 0.8696, 0.1276, 0.0398], ["Si", 0.6236, 0.8748, 0.0382], ["Si", 0.8795, 0.6357, 0.0432], ["Si", 0.9733, 0.2809, 0.9989], ["Si", 0.28, 0.9816, 0.0045], ["Si", 0.0148, 0.7456, 0.9956], ["Si", 0.2028, 0.5179, 0.9931], ["Si", 0.5193, 0.2458, 0.0005], ["Si", 0.7192, 0.0315, 0.9949], ["Si", 0.4764, 0.7642, 0.995], ["Si", 0.7716, 0.4883, 0.0043], ["O", 0.4311, 0.5062, 0.7955], ["Ga", 0.0704, 0.7321, 0.8062], ["O", 0.5838, 0.3278, 0.745], ["O", 0.3727, 0.2521, 0.8218], ["Ga", 0.9796, 0.0474, 0.5457], ["O", 0.967, 0.8089, 0.9517], ["Sc", 0.0271, 0.1949, 0.7376], ["O", 0.5273, 0.3224, 0.6524], ["O", 0.5311, 0.9228, 0.8906], ["Sc", 0.0898, 0.629, 0.5324], ["O", 0.8735, 0.3882, 0.9861], ["Sc", 0.5516, 0.7019, 0.608], ["O", 0.127, 0.4771, 0.5734], ["O", 0.6369, 0.0921, 0.7339], ["O", 0.8676, 0.8615, 0.46], ["O", 0.709, 0.2352, 0.4813], ["Ga", 0.2982, 0.1191, 0.5408], ["O", 0.1286, 0.5462, 0.6687], ["O", 0.9967, 0.0267, 0.882], ["Sc", 0.0565, 0.3945, 0.8034], ["O", 0.6794, 0.7991, 0.7945], ["Sc", 0.2467, 0.4027, 0.6947], ["Sc", 0.076, 0.3985, 0.902], ["O", 0.0685, 0.9488, 0.5874], ["O", 0.2559, 0.9917, 0.7854], ["Ga", 0.8379, 0.6427, 0.8682], ["Ga", 0.2334, 0.8711, 0.5902], ["Sc", 0.9163, 0.9521, 0.7073], ["O", 0.0949, 0.3716, 0.7342], ["Sc", 0.7462, 0.2222, 0.758], ["O", 0.9207, 0.5081, 0.8841], ["O", 0.386, 0.8863, 0.9812], ["Sc", 0.8351, 0.8794, 0.797], ["Sc", 0.3834, 0.304, 0.8908], ["O", 0.6484, 0.5657, 0.6505], ["Sc", 0.5673, 0.4661, 0.6976], ["O", 0.0055, 0.8292, 0.7583], ["Sc", 0.7946, 0.802, 0.5263], ["O", 0.9128, 0.6983, 0.5613], ["O", 0.3935, 0.5328, 0.7024], ["O", 0.0985, 0.1971, 0.7995], ["Ga", 0.2481, 0.1304, 0.8235], ["O", 0.8746, 0.3769, 0.4495], ["O", 0.6478, 0.3944, 0.8911], ["O", 0.4902, 0.1537, 0.8936], ["O", 0.5061, 0.7772, 0.6738], ["Sc", 0.2356, 0.9444, 0.7251], ["O", 0.409, 0.4838, 0.8907], ["O", 0.3912, 0.8621, 0.4614], ["Sc", 0.4581, 0.9102, 0.5325], ["Sc", 0.4943, 0.1681, 0.7051], ["Ga", 0.4445, 0.4184, 0.6074], ["O", 0.2319, 0.7593, 0.7136], ["O", 0.3505, 0.2801, 0.7279], ["O", 0.2859, 0.0075, 0.8677], ["O", 0.6966, 0.5479, 0.9655], ["O", 0.7503, 0.7549, 0.6233], ["Sc", 0.7352, 0.7051, 0.6882], ["Ga", 0.6099, 0.6222, 0.5124], ["O", 0.0807, 0.2753, 0.6523], ["Sc", 0.3243, 0.5733, 0.8447], ["O", 0.116, 0.6388, 0.9847], ["Sc", 0.5757, 0.9176, 0.751], ["O", 0.5985, 0.7806, 0.5387], ["O", 0.2758, 0.9491, 0.5386], ["O", 0.3864, 0.3614, 0.4508], ["O", 0.6559, 0.5617, 0.5645], ["Ga", 0.1393, 0.3211, 0.5965], ["O", 0.6076, 0.1311, 0.9838], ["O", 0.2845, 0.3931, 0.6294], ["O", 0.4524, 0.7676, 0.7638], ["O", 0.8688, 0.2625, 0.7032], ["O", 0.0288, 0.2434, 0.9515], ["O", 0.7364, 0.6803, 0.4772], ["Sc", 0.9636, 0.4133, 0.6795], ["O", 0.6601, 0.5896, 0.7377], ["O", 0.0932, 0.0532, 0.704], ["O", 0.4728, 0.7099, 0.8506], ["O", 0.8688, 0.3756, 0.7826], ["O", 0.4058, 0.5823, 0.6043], ["O", 0.84, 0.9519, 0.5558], ["O", 0.0162, 0.0361, 0.4894], ["Sc", 0.5986, 0.1893, 0.5249], ["O", 0.7862, 0.984, 0.8475], ["Ga", 0.2247, 0.5667, 0.6156], ["O", 0.8858, 0.5817, 0.7017], ["O", 0.2411, 0.0459, 0.9584], ["Sc", 0.055, 0.6853, 0.7098], ["O", 0.9601, 0.2935, 0.8595], ["O", 0.8919, 0.0746, 0.7665], ["O", 0.5064, 0.6999, 0.9476], ["O", 0.9051, 0.0359, 0.6463], ["O", 0.222, 0.1752, 0.5889], ["O", 0.9823, 0.1893, 0.5787], ["O", 0.4288, 0.8471, 0.5969], ["Ga", 0.3916, 0.7004, 0.7133], ["Sc", 0.8457, 0.213, 0.6211], ["Sc", 0.9187, 0.1292, 0.8351], ["O", 0.1667, 0.4673, 0.8465], ["O", 0.0193, 0.5877, 0.7775], ["Sc", 0.5544, 0.4804, 0.9341], ["O", 0.544, 0.0246, 0.4852], ["O", 0.5128, 0.9905, 0.8062], ["O", 0.5169, 0.075, 0.6478], ["O", 0.2573, 0.1983, 0.4917], ["Sc", 0.3664, 0.8777, 0.8244], ["O", 0.1786, 0.7123, 0.589], ["O", 0.698, 0.1826, 0.5837], ["Ga", 0.5391, 0.1891, 0.6068], ["O", 0.7325, 0.2089, 0.8249], ["O", 0.5015, 0.5386, 0.4835], ["O", 0.2277, 0.7363, 0.825], ["O", 0.7573, 0.8659, 0.7211], ["Sc", 0.1038, 0.0825, 0.6355], ["O", 0.4649, 0.0864, 0.5587], ["O", 0.4924, 0.3139, 0.5653], ["Sc", 0.6122, 0.068, 0.8527], ["Sc", 0.7954, 0.5667, 0.6024], ["Sc", 0.4016, 0.0169, 0.9186], ["Sc", 0.7866, 0.383, 0.8541], ["Sc", 0.1169, 0.1132, 0.9177], ["O", 0.2543, 0.9546, 0.6444], ["O", 0.4657, 0.3252, 0.9594], ["O", 0.4133, 0.9887, 0.7131], ["Sc", 0.9093, 0.8605, 0.6121], ["O", 0.9716, 0.8056, 0.6707], ["O", 0.0174, 0.5413, 0.4846], ["O", 0.2022, 0.4515, 0.9464], ["O", 0.9336, 0.7672, 0.8411], ["O", 0.7417, 0.5643, 0.824], ["Sc", 0.8689, 0.9002, 0.9067], ["O", 0.8648, 0.4054, 0.6245], ["O", 0.7713, 0.9926, 0.9481], ["O", 0.2113, 0.7147, 0.4916], ["Ga", 0.5719, 0.7631, 0.8968], ["Sc", 0.5741, 0.6477, 0.7974], ["Ga", 0.4318, 0.3456, 0.7773], ["O", 0.7395, 0.7508, 0.8963], ["Sc", 0.8338, 0.5449, 0.7664], ["Ga", 0.4286, 0.9298, 0.6523], ["O", 0.2083, 0.241, 0.887]]}, "definitions": "The barrier for holes is the channel's valence edge less the insulator's, and that for electrons is the insulator's conduction edge less the channel's. By our own rule, the glass's valence edge passes over one filled level for every 20 anions, which in oxides usually puts it 0.2 to 0.7 eV under the highest, and with nitrogen can put it further. Its conduction edge passes over up to as many empty levels that are spread over fewer than ten atoms.", "run_times": ["r²SCAN and HSE06 on the channel's crystal in our DFT code (8 atoms): 26 s on 16 vCPUs (Intel Xeon).", "melt, quench and vibrations of the glass with PET-MAD, 6 runs (110 atoms): 2,546 to 2,725 s each on 4 vCPUs (Intel Xeon).", "r²SCAN relaxation of the glass in our DFT code, 6 runs (110 atoms): 106 to 721 s each on 16 vCPUs (AMD EPYC, Intel Xeon).", "levels of the glass in our DFT code, once with HSE06 and twice with dielectric-dependent PBE0, 6 runs (110 atoms): 258 to 551 s each on 16 vCPUs (AMD EPYC, Intel Xeon).", "melt and quench of the insulator on the channel with PET-MAD, 10 runs (229 atoms): 503 to 1,464 s each on 16 vCPUs (AMD EPYC, Intel Xeon).", "r²SCAN relaxation of the stack in our DFT code, 10 runs (229 atoms): 102 to 337 s each on 16 vCPUs (AMD EPYC, Intel Xeon)."]}